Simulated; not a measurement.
{"formula": "CeNi2Al3", "space_group": "P6/mmm", "property": "sound speeds, the Debye temperature, and rough estimates of the thermal conductivity", "method": {"name": "Christoffel's equation for sound, starting from the crystal as relaxed in rev-vdW-DF2", "program": "VASP 6.6.1", "run_in": "rev-vdW-DF2", "by_quantity": ["Debye temperature, longitudinal speed of sound, transverse speed of sound: rev-vdW-DF2, from the elastic constants"], "in_general": "The elastic constants, from strained cells in the ground state's own method, give the speeds and the Debye temperature. Cahill's model gives the conductivity of a glass, and Slack's formula a rough one for the crystal, with no scattering calculated and the anharmonicity guessed from Poisson's ratio. In our test on 51 measured crystals, with r²SCAN's elastic constants, Slack's was typically off by a factor of 2.6, either way. The ground state's own program gives the stresses. Our own scripts fit the elastic constants to them, and apply the published formulas."}, "values": {"longitudinal_sound_speed_of_a_polycrystal_in_km/s": 6.04, "shear_sound_speed_of_a_polycrystal_in_km/s": 3.52, "Debye_mean_of_the_sound_speeds_in_km/s": 3.9, "highest_sound_speed_in_any_direction_in_km/s": 6.24, "lowest_sound_speed_in_any_direction_in_km/s": 3.37, "acoustic_impedance_of_a_polycrystal_in_MRayl": 35.1, "Debye_temperature_from_the_elastic_constants_in_K": 460, "least_lattice_thermal_conductivity_at_300_K_by_Cahill's_model_in_W/(m_K)": 0.99, "lattice_thermal_conductivity_at_300_K_by_Slack's_formula_in_W/(m_K)": null}, "structure": {"cell": {"a": 5.266, "c": 4.022}, "sites": [["Ce", "1a", 0, 0, 0], ["Ni", "2c", "1/3", "2/3", 0], ["Al", "3g", 0.5, 0, 0.5]], "relaxed_in": "rev-vdW-DF2", "starting_structure": "a calculated one from the Materials Project"}, "notes_on_the_results": {"notes": ["Sound, from the elastic constants by VASP's rev-vdW-DF2: in a polycrystal 6.04 km/s lengthwise and 3.52 in shear, from a bulk modulus of 116 GPa, a shear modulus of 72.1 GPa and a density of 5.82 g/cm³. Its acoustic impedance is 35.1 MRayl.", "The three waves' speeds in km/s are 5.81, 3.75 and 3.39 along a; 6.16, 3.75 and 3.75 along c. Over all directions they range from 3.37 to 6.24.", "Debye temperature: 460 K, from a mean speed of 3.90 km/s, which is over the single crystal's directions and weights the slowest waves most.", "Cahill's model gives 0.99 W/(m K) at 300 K for the conductivity that its lattice would have as a glass, which is roughly the least that it could have.", "In rev-vdW-DF2 it is a metal, whose electrons carry and scatter heat, so Slack's estimate is left out."]}, "run_times": {"this_calculation": ["The learned potential PET-OMat, finite-difference Hessian to precondition DFT's relaxation, 4 runs (6 atoms): 1 to 7 s each on 4 vCPUs (AMD EPYC), summing to 16 s.", "VASP, rev-vdW-DF2 relaxation in a fixed cell for the elastic constants, 4 runs (6 atoms, 2,873 k-points): from 3.8 min (1 step) to 34 min (2 steps) on 16 vCPUs, summing to 70 min.", "Together these used 19 vCPU-hours."]}}